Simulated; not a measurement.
{"formula": "NaAg2Cd4", "space_group": "I4/mmm", "property": "electric field gradients and quadrupole couplings", "method": {"name": "r²SCAN", "program": "dft", "known_error": "In our tests on 74 crystals, 83 quadrupole couplings of various elements lay typically 10% from the measured ones, and within 25% four times in five, though small ones can be far off."}, "notes": ["The gradients are for atoms at rest. Vzz is the tensor's principal value of largest size. A coupling is the size of eQVzz/h, for the isotope's tabulated quadrupole moment Q (Stone, IAEA, INDC(NDS)-0833, 2021)."], "caution": "Some of these results are doubtful; see the notes after them.", "values": {"sites": {"Na": {"Vzz_1e21_V_per_m2": -0.05, "asymmetry": 0.0, "Vzz_axis": "along c", "isotope": "23Na", "quadrupole_coupling_size_MHz": 0.127, "highest_NQR_line_MHz": 0.064}, "Ag": {"Vzz_1e21_V_per_m2": -4.1, "asymmetry": 0.0}, "Cd": {"Vzz_1e21_V_per_m2": 7.33, "asymmetry": 0.66}}}, "structure": {"cell": {"a": 7.261, "c": 5.631}, "sites": [["Na", "2a", 0, 0, 0], ["Ag", "4d", 0, 0.5, 0.25], ["Cd", "8h", 0.3007, 0.3007, 0]], "relaxed_in": "r²SCAN", "starting_structure": "a calculated one from the Alexandria database"}, "ground_state": {"method": "r²SCAN", "program": "dft", "energy_above_hull_meV_per_atom": 24, "magnetic_order": "none"}, "notes_on_the_results": {"notes": ["At Na, a coarser mesh of k-points changes the gradient by 11%.", "At Ag and Cd, a coarser mesh of k-points may change the gradient by up to a quarter, or by 0.04 × 10²¹ V/m² where it is small."]}, "run_times": {"this_property": ["r²SCAN single point with electric field gradients (7 atoms, 2,560 k-points): 17 s on 16 vCPUs (Intel Xeon).", "r²SCAN single point with electric field gradients (7 atoms, 1,215 k-points): 25 s on 4 vCPUs (Intel Xeon).", "Together these used 6.2 vCPU-minutes."]}}